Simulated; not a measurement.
{"formula": "Bi2Pd2O7", "space_group": "Fd-3m", "property": "spin–orbit splittings at the band edges", "method": {"name": "r²SCAN with spin–orbit coupling", "program": "dft", "known_error": "In our tests on 11 semiconductors with no atom heavier than tellurium, r²SCAN's split-off energies were typically 5% under the measured ones (in Carrier and Wei, arXiv:cond-mat/0403409), while its gaps are usually too narrow, and its spin splittings have had only one test against measurement (Sakano et al., arXiv:1205.3005)."}, "notes": ["The bands, and so the gap, were made self-consistent with spin–orbit coupling, with no atom moved.", "The crystal has an inversion, which with time reversal keeps every level twofold, so no band's spins are split."], "caution": "The crystal's structure or ground state is in some doubt; see the notes after the results.", "values": {"r²SCAN_gap_without_the_coupling_eV": 0.66, "r²SCAN_gap_with_the_coupling_eV": 0.56, "valence_top_at": "Γ", "conduction_bottom_at": "Γ", "valence_split_off_energy_eV": 0.11, "valence_spin_splitting_meV": 0, "valence_spin_splitting_coefficient_α_eV_Å": 0, "conduction_spin_splitting_meV": 0, "conduction_spin_splitting_coefficient_α_eV_Å": 0}, "structure": {"origin_choice": 2, "cell": {"a": 10.387}, "sites": [["Bi", "16c", 0, 0, 0], ["Pd", "16d", 0.5, 0.5, 0.5], ["O", "8a", 0.125, 0.125, 0.125], ["O", "48f", 0.4192, 0.125, 0.125]], "relaxed_in": "r²SCAN", "starting_structure": "a calculated one from the Alexandria database"}, "ground_state": {"method": "r²SCAN", "program": "dft", "energy_above_hull_meV_per_atom": 27, "magnetic_order": "none"}, "notes_on_the_results": {"notes": ["Without the coupling, the valence edge at Γ is a threefold level. With it, the edge there is twofold, counting spins, and a fourfold level lies 106 meV lower, which is the split-off energy. The coupling has the reverse of its sign in p orbitals, so papers often give this energy a minus sign.", "Without the coupling, the conduction edge isn't a threefold level that lies clear of the other bands, so it gets no split-off energy.", "The remaining notes are on the crystal's structure and ground state.", "In our tests on compounds of Rh, Ir, Pd, Pt or Au with oxygen or a halogen, so narrow a gap in r²SCAN was typically 45 to 65% narrower than HSE06's, which may itself be too wide."]}, "run_times": {"this_property": ["r²SCAN+SOC single point with band energies (22 atoms, 4×4×4 k-mesh, with a search for the band edges over many further k-points): 12 s on 16 vCPUs (AMD EPYC)."]}}